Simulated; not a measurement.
{"formula": "Nb2CrRu", "space_group": "Fm-3m", "property": "orbital make-up of the electronic states", "method": {"name": "r²SCAN, with Löwdin's projections of the states", "program": "our DFT code", "known_error": "In our tests on 61 crystals, our DFT code and VASP agreed within 0.05 eV on a centre and 1 point on a share nine times in ten, but another choice of orbitals often changes a share by 10 to 60% of itself, and typically moves a centre by 0.1 eV, or by 0.3 for an early metal's d and 0.7 for a metal's p."}, "notes": ["Our DFT code projects the states on free atoms' orbitals, made orthogonal by Löwdin's method, and our own script averages over energy, so counts and shares are approximate.", "A shell's centre is the mean energy of the middle 80% of its filled states, over all its element's atoms, and its marks are the means around their 10% and 90% points. Its count includes its share of the bonds, so a formally empty shell has one too.", "Energies are from the Fermi level, and states are counted down to −12 eV, or −17 for Nb 4d and Cr 3d. A shell may have gaps between its marks, so its centre is a mean and needn't be a level. Weight in a distant band can pull a mark far out, and the centre too.", "Densities of states are of both spins, and are converged to about 5%, except beside narrow peaks and in dips. Those at the Fermi level are averaged over about 0.1 eV, so beside a steep edge they take in its tail.", "The rest of the states lies in shells that aren't named, such as most elements' outer s, or in no orbital, as between the atoms. Most metals' empty p shells aren't projected on, so their neighbours' counts and shares take in part of that weight.", "The remaining notes are on the crystal's structure and ground state.", "r²SCAN puts the magnetic metals Cr, Fe and Co too low in energy beside many of their compounds, so one that has been made can seem unstable, most of all where that element is among its competing phases."], "values": {"filled_shells": {"Nb 4d": {"electrons_per_atom": 4.1, "centre_eV": -2.95, "lower_mark_eV": -4.8, "upper_mark_eV": -1.2}, "Cr 3d": {"electrons_per_atom": 5.2, "centre_eV": -1.69, "lower_mark_eV": -3.9, "upper_mark_eV": -0.7}, "Ru 4d": {"electrons_per_atom": 7.2, "centre_eV": -3.55, "lower_mark_eV": -4.8, "upper_mark_eV": -1.5}}, "states_at_the_fermi_level_per_eV_per_atom": 0.38, "mean_states_per_eV_per_atom_in_ranges_from_the_fermi_level": {"−1.5 to 0 eV": 0.88, "−0.3 to 0 eV": 0.21, "0 to 0.3 eV": 0.57, "0 to 1.5 eV": 1.21}, "shares_at_the_fermi_level_percent": {"Cr 3d": 36, "Nb 4d": 33, "Ru 4d": 12, "the rest": 18}, "states_at_the_fermi_level_per_eV_per_atom_of_its_element": {"Nb 4d": 0.25, "Cr 3d": 0.54, "Ru 4d": 0.19}}, "structure": {"cell": {"a": 6.249}, "sites": [["Nb", "8c", 0.25, 0.25, 0.25], ["Cr", "4a", 0, 0, 0], ["Ru", "4b", 0.5, 0.5, 0.5]], "relaxed_in": "r²SCAN", "starting_structure": "a calculated one from the Alexandria database"}, "ground_state": {"method": "r²SCAN", "program": "our DFT code", "energy_above_hull_meV_per_atom": 71, "magnetic_order": "none"}, "notes_on_the_results": {"notes": ["Within 1.5 eV of the Fermi level the density of states, per eV and atom and averaged over about 0.1 eV, is highest (2.30) at +1.00 eV. Within 1.5 eV of the Fermi level it is lowest (0.14) at −0.25 eV."]}, "run_times": {"this_property": ["Our DFT code, r²SCAN single point with density of states (4 atoms, 10×10×10 k-mesh, 18×18×18 k-mesh for the density of states): 12 s on 4 vCPUs (AMD EPYC)."]}}